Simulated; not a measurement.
{"material": "amorphous SiO₂/largely crystalline HfO₂ with an oxide layer of 75% Sr and 25% Ba", "family": "dipole layers between amorphous silica and largely crystalline hafnia", "design": {"dopant": "Ba", "codopant": "Sr", "share": 75}, "added_cations_1e14_per_cm2": {"Ba": 1.81, "Sr": 5.44}, "method": "Learned potentials made this structure. NEP89 quenched the two films, and PET-MAD relaxed them, and then, with every mass set to 25 u, melted the middle of the stack at 5000 K, held it at 3200 K for 4.5 ps, cooled it to 1400 K in 9 ps and then to 100 K, and relaxed it. r²SCAN at 500 eV (PAW, Γ point, dipole correction) then relaxed it for up to 12 steps, towards 0.12 eV/Å. Atoms tagged 0 stayed where the potentials put them, and those tagged 2 moved as one body. The undoped stacks' and crystalline oxides' values were calculated beforehand in the DFT code, with the same PAW files. A threshold shift is the vacuum step of a blank, which is the same stack with a layer of HfO₂, less this stack's.", "check_against_measurements": "This method missed its check: for six elements, differences between mean shifts were 0.32 V off, where 0.25 was allowed and predicting no change gives 0.44. That supports a large change's direction, and not its size. The other quantities are unchecked. No measured shift was compared for Ba. Measured with Sr alone, in other stacks: the most negative of five caps of unknown dose (Kirsch et al., Applied Physics Letters, 2008), whose shifts were 0.25 to 0.6 V in size (Sivasubramani et al., VLSI Symposium 2007).", "limits": "There is no silicon channel, gate metal or fixed charge, and the layer was put at the interface by hand. The potentials have no explicit long-range electrostatics. PET-MAD's energies favour large dipoles more than r²SCAN's do, so it probably exaggerates differences between layers. The slab's free faces can set its gap. The melt's height is fixed by an assumed volume for each oxide, which the added thickness mostly repeats.", "note": "This is one small glass. Its step scatters from glass to glass by 0.6 to 1.2 V, depending on the layer, so only the mean of many is a prediction. A state's shares are as the DFT code divides it among the atoms, and another division would give other shares.", "zero_of_the_shifts": "The blank only adds HfO₂ to HfO₂, which should shift nothing, yet its vacuum step lies 0.26 ± 0.05 V from that of the stack with no layer, for an unknown cause. So the zero of these shifts is unsure by about that much, and those from the blank were mostly more negative than the measured ones.", "threshold_shift_of_all_cells_V": {"mean": -1.08, "standard_error": 0.088, "cells": 127, "mean_from_the_stack_with_no_layer": -0.823}, "r2SCAN": {"vacuum_step_hafnia_less_silica_eV": -0.658, "slab_gap_eV": 3.824, "highest_filled_state_shares": {"O": 0.92, "Si": 0.0, "Hf": 0.02, "Sr": 0.06, "Ba": 0.0}, "lowest_empty_state_shares": {"O": 0.39, "Si": 0.0, "Hf": 0.6, "Sr": 0.0, "Ba": 0.0}, "threshold_shift_V": -0.982, "largest_force_left_eV_per_angstrom": 0.171, "dopants": {"Ba": {"effective_coordination_number": 7.19, "oxygen_bond_angstrom": 2.841, "share_of_its_oxygens_on_Si": 0.73, "share_of_its_oxygens_on_Hf": 0.47}, "Sr": {"effective_coordination_number": 4.95, "oxygen_bond_angstrom": 2.503, "share_of_its_oxygens_on_Si": 0.61, "share_of_its_oxygens_on_Hf": 0.43}}, "Si_O_Si_bridges": 43, "oxygens_on_one_Si": 11, "O_O_bonds": 0}, "HSE06_on_that_structure": {"vacuum_step_hafnia_less_silica_eV": -0.768, "slab_gap_eV": 4.809}, "structure_from_the_learned_potentials": {"cell_angstrom": [10.5, 10.5, 29.0], "elements": "O O Si O Si O Si O O O O Si O Si O O Si O O O O O O Si O O O O Si O O O Si Si Si O O Si O O Si O Si O O Si Si O O Si O Si Si O Si Si O O O O O O O O O O O Si O O Si Si O O Hf Hf O O O Hf Hf O O O O Hf Hf O Hf O Hf Hf O O O O O O O Hf Hf O O O O O O O O O Hf Hf O O O Hf Hf O O Hf O Hf O O O O Hf O Hf Hf O Hf Hf O O O O O Hf O Hf O O O O Sr Ba O O Sr O Ba Sr Sr O O O O Sr Sr", "tags": "0000110011101101010100000011000010000101101100111010111101000110010010101112212211121221222121112122111121111221121212222122211122211222121212211111111111111111", "positions_angstrom": [[2.664, 7.051, 7.372], [5.564, 3.476, 7.844], [6.219, 0.589, 6.874], [2.446, 10.055, 8.784], [1.087, 2.266, 12.894], [0.97, 6.539, 13.687], [6.163, 3.412, 6.343], [1.375, 8.033, 5.339], [3.0, 7.801, 14.676], [6.482, 6.774, 9.876], [7.35, 9.613, 15.192], [8.824, 4.387, 7.161], [0.784, 0.878, 11.974], [3.996, 2.667, 11.783], [7.292, 1.156, 7.986], [1.19, 2.081, 14.442], [5.41, 6.345, 5.85], [3.946, 7.012, 9.795], [6.736, 7.254, 5.54], [8.386, 9.652, 9.916], [0.376, 8.959, 7.591], [8.032, 5.595, 7.841], [9.531, 3.603, 8.401], [0.558, 3.048, 8.423], [3.46, 4.846, 8.422], [6.916, 9.828, 6.139], [4.454, 3.34, 10.334], [5.128, 9.07, 10.707], [0.179, 8.973, 5.992], [4.008, 6.889, 5.156], [3.392, 2.081, 8.444], [5.607, 4.732, 5.526], [10.428, 1.665, 10.741], [7.649, 8.38, 6.331], [3.836, 6.4, 8.299], [9.908, 4.815, 6.021], [5.872, 1.86, 5.877], [6.407, 0.157, 14.452], [5.21, 6.528, 7.448], [0.497, 8.562, 10.151], [5.437, 10.464, 11.457], [7.77, 8.082, 7.942], [5.235, 7.412, 10.758], [9.004, 6.981, 9.924], [9.162, 8.438, 5.694], [3.307, 0.58, 7.821], [7.75, 6.796, 8.889], [9.303, 8.298, 12.147], [8.762, 1.752, 10.382], [0.934, 4.253, 5.915], [0.119, 0.399, 9.663], [4.21, 3.451, 8.707], [7.787, 0.669, 9.573], [4.96, 3.278, 12.895], [0.878, 9.672, 8.979], [1.995, 6.447, 14.95], [0.987, 2.714, 5.294], [2.444, 2.911, 12.209], [1.383, 4.032, 7.444], [1.86, 5.415, 5.282], [4.829, 0.07, 7.57], [0.872, 2.816, 9.962], [6.125, 10.08, 12.887], [2.594, 0.757, 6.366], [7.766, 3.491, 6.362], [6.452, 0.829, 10.507], [0.278, 0.039, 5.486], [2.464, 6.873, 5.752], [5.376, 6.943, 12.265], [0.528, 1.597, 7.675], [9.37, 8.467, 10.56], [1.073, 1.298, 6.145], [4.721, 5.258, 18.183], [2.325, 7.24, 19.477], [8.758, 5.078, 19.708], [2.473, 8.747, 23.424], [1.002, 8.75, 22.03], [2.399, 10.4, 19.656], [8.973, 8.758, 21.823], [2.475, 1.745, 23.423], [8.98, 8.897, 19.669], [10.257, 0.055, 20.135], [6.037, 3.875, 16.308], [1.327, 10.498, 23.844], [7.941, 5.012, 13.566], [2.474, 5.243, 23.421], [10.39, 3.496, 22.308], [2.371, 3.429, 20.106], [7.727, 5.249, 23.408], [3.772, 6.996, 23.794], [5.137, 6.998, 22.318], [3.66, 1.743, 19.662], [3.77, 10.496, 23.799], [7.593, 3.443, 19.966], [2.884, 5.123, 15.053], [2.326, 9.827, 16.799], [8.974, 1.748, 21.826], [10.248, 1.736, 18.112], [1.005, 5.246, 22.025], [5.134, 10.497, 22.32], [3.482, 5.239, 19.704], [7.46, 8.162, 18.569], [4.847, 0.009, 20.215], [10.47, 8.775, 18.215], [3.719, 8.751, 21.838], [2.044, 5.073, 18.23], [9.869, 6.925, 20.054], [4.862, 3.536, 20.147], [7.642, 2.162, 17.838], [6.249, 8.749, 22.024], [5.138, 3.496, 22.317], [0.98, 3.416, 18.674], [10.135, 3.466, 20.196], [6.251, 1.746, 22.031], [10.047, 5.014, 18.127], [10.392, 6.998, 22.306], [3.673, 8.81, 19.792], [9.024, 7.001, 23.776], [6.581, 10.495, 23.842], [7.726, 8.749, 23.409], [8.977, 5.25, 21.823], [5.92, 6.954, 18.058], [1.327, 3.498, 23.844], [9.022, 0.0, 23.786], [3.723, 1.744, 21.837], [4.614, 8.732, 18.01], [1.05, 0.089, 18.234], [4.912, 10.481, 15.256], [7.728, 1.746, 23.414], [10.389, 0.0, 22.311], [3.771, 3.493, 23.793], [3.937, 8.886, 16.065], [8.74, 1.755, 19.583], [6.251, 5.249, 22.023], [6.582, 3.501, 23.839], [1.329, 6.995, 23.839], [4.907, 7.035, 20.116], [9.022, 3.499, 23.779], [0.77, 6.752, 18.226], [3.723, 5.244, 21.837], [6.133, 3.554, 18.302], [1.005, 1.749, 22.029], [6.583, 6.999, 23.837], [7.78, 0.039, 19.659], [2.236, 1.917, 18.041], [8.218, 3.237, 15.709], [3.521, 2.556, 15.739], [7.286, 5.466, 18.416], [10.22, 2.947, 12.178], [5.197, 5.35, 14.414], [6.987, 1.644, 14.326], [1.431, 8.949, 12.844], [9.922, 5.458, 12.329], [6.486, 10.48, 17.705], [4.889, 1.909, 18.102], [1.216, 6.881, 16.328], [5.486, 7.341, 16.102], [4.185, 0.988, 11.672], [7.387, 7.751, 13.658], [7.299, 2.991, 12.324]]}, "structure_after_r2SCAN": {"cell_angstrom": [10.5, 10.5, 29.0], "elements": "O O Si O Si O Si O O O O Si O Si O O Si O O O O O O Si O O O O Si O O O Si Si Si O O Si O O Si O Si O O Si Si O O Si O Si Si O Si Si O O O O O O O O O O O Si O O Si Si O O Hf Hf O O O Hf Hf O O O O Hf Hf O Hf O Hf Hf O O O O O O O Hf Hf O O O O O O O O O Hf Hf O O O Hf Hf O O Hf O Hf O O O O Hf O Hf Hf O Hf Hf O O O O O Hf O Hf O O O O Sr Ba O O Sr O Ba Sr Sr O O O O Sr Sr", "tags": "0000110011101101010100000011000010000101101100111010111101000110010010101112212211121221222121112122111121111221121212222122211122211222121212211111111111111111", "positions_angstrom": [[2.664, 7.051, 7.372], [5.564, 3.476, 7.844], [6.219, 0.589, 6.874], [2.446, 10.055, 8.784], [1.02, 2.249, 12.89], [0.96, 6.949, 13.302], [6.163, 3.412, 6.343], [1.375, 8.033, 5.339], [3.272, 7.876, 14.271], [6.446, 6.727, 9.806], [8.012, 9.823, 14.699], [8.824, 4.387, 7.161], [0.672, 0.858, 12.023], [4.023, 2.623, 11.761], [7.292, 1.156, 7.986], [0.988, 2.052, 14.45], [5.41, 6.345, 5.85], [3.924, 7.031, 9.77], [6.736, 7.254, 5.54], [8.387, 9.691, 9.847], [0.376, 8.959, 7.591], [8.032, 5.595, 7.841], [9.531, 3.603, 8.401], [0.558, 3.048, 8.423], [3.46, 4.846, 8.422], [6.916, 9.828, 6.139], [4.445, 3.34, 10.327], [5.194, 9.102, 10.536], [0.179, 8.973, 5.992], [4.008, 6.889, 5.156], [3.392, 2.081, 8.444], [5.607, 4.732, 5.526], [10.439, 1.657, 10.733], [7.649, 8.38, 6.331], [3.836, 6.4, 8.299], [9.908, 4.815, 6.021], [5.872, 1.86, 5.877], [6.903, 0.265, 14.022], [5.21, 6.528, 7.448], [0.466, 8.515, 10.086], [5.522, 10.468, 11.324], [7.77, 8.082, 7.942], [5.232, 7.458, 10.672], [8.968, 7.021, 9.943], [9.162, 8.438, 5.694], [3.307, 0.58, 7.821], [7.749, 6.804, 8.887], [9.236, 8.453, 12.11], [8.796, 1.783, 10.326], [0.934, 4.253, 5.915], [0.153, 0.395, 9.672], [4.21, 3.451, 8.707], [7.815, 0.698, 9.534], [4.975, 3.341, 12.822], [0.891, 9.646, 8.999], [2.05, 6.734, 14.46], [0.987, 2.714, 5.294], [2.491, 2.763, 12.318], [1.383, 4.032, 7.444], [1.86, 5.415, 5.282], [4.829, 0.07, 7.57], [0.913, 2.805, 9.947], [6.369, 10.011, 12.626], [2.594, 0.757, 6.366], [7.766, 3.491, 6.362], [6.45, 0.924, 10.388], [0.278, 0.039, 5.486], [2.464, 6.873, 5.752], [5.403, 6.98, 12.164], [0.528, 1.597, 7.675], [9.38, 8.539, 10.544], [1.073, 1.298, 6.145], [4.977, 5.669, 17.494], [2.567, 7.709, 18.904], [9.034, 5.489, 19.07], [2.785, 9.187, 22.763], [1.315, 9.19, 21.369], [2.68, 10.817, 18.965], [9.285, 9.198, 21.162], [2.787, 2.185, 22.762], [9.254, 9.349, 19.025], [10.575, 0.494, 19.454], [6.376, 4.192, 15.692], [1.639, 10.939, 23.183], [8.201, 5.178, 13.129], [2.786, 5.683, 22.76], [10.703, 3.937, 21.647], [2.65, 3.87, 19.427], [8.04, 5.689, 22.747], [4.084, 7.436, 23.133], [5.449, 7.438, 21.657], [3.912, 2.175, 19.027], [4.083, 10.936, 23.138], [7.892, 3.865, 19.33], [2.692, 5.273, 14.633], [2.588, 10.249, 16.069], [9.286, 2.188, 21.165], [10.508, 2.187, 17.456], [1.318, 5.686, 21.364], [5.447, 10.938, 21.66], [3.78, 5.656, 19.055], [7.711, 8.604, 17.988], [5.134, 0.431, 19.534], [10.686, 9.255, 17.495], [4.032, 9.192, 21.177], [2.294, 5.58, 17.64], [10.144, 7.376, 19.395], [5.148, 3.979, 19.493], [7.888, 2.495, 17.254], [6.561, 9.189, 21.364], [5.45, 3.937, 21.656], [1.256, 3.875, 17.988], [10.44, 3.905, 19.533], [6.563, 2.186, 21.37], [10.302, 5.441, 17.488], [10.704, 7.438, 21.646], [3.914, 9.232, 19.161], [9.336, 7.441, 23.115], [6.893, 10.936, 23.182], [8.038, 9.189, 22.748], [9.289, 5.69, 21.162], [6.202, 7.356, 17.486], [1.639, 3.938, 23.184], [9.334, 0.44, 23.125], [4.035, 2.184, 21.176], [4.813, 9.065, 17.371], [1.304, 0.558, 17.574], [5.449, 10.678, 14.906], [8.041, 2.187, 22.753], [10.701, 0.44, 21.65], [4.083, 3.933, 23.132], [4.211, 9.154, 15.442], [9.039, 2.182, 18.95], [6.563, 5.689, 21.362], [6.894, 3.941, 23.178], [1.642, 7.435, 23.178], [5.192, 7.446, 19.463], [9.334, 3.939, 23.118], [1.002, 7.193, 17.693], [4.035, 5.684, 21.176], [6.43, 3.946, 17.647], [1.317, 2.189, 21.368], [6.895, 7.44, 23.176], [8.075, 0.472, 19.127], [2.493, 2.33, 17.426], [8.604, 3.447, 15.06], [3.74, 2.528, 15.168], [7.554, 5.882, 17.8], [10.281, 3.029, 12.109], [5.022, 5.59, 14.193], [7.386, 1.763, 13.737], [0.26, 9.457, 14.08], [10.203, 5.616, 11.924], [6.629, 10.885, 17.287], [5.123, 2.339, 17.472], [1.278, 7.396, 15.773], [5.818, 7.681, 15.513], [4.284, 0.975, 11.673], [7.442, 7.602, 13.475], [7.264, 3.328, 11.914]]}, "run_times": ["melt and quench of 2 cells with the learned potential PET-MAD, 64 runs (160 atoms): 2,636 to 7,212 s each on 4 vCPUs (AMD EPYC, Intel Xeon).", "r²SCAN relaxation, 127 runs (160 atoms): 93 to 1,221 s each on 16 vCPUs (AMD EPYC, Intel Xeon).", "HSE06 single point, 4 runs (160 atoms): 686 to 1,504 s each on 16 vCPUs (AMD EPYC, Intel Xeon)."]}